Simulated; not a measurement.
{"property": "capture of carriers at a defect's level", "host": "α-quartz SiO₂", "formula": "SiO2", "space_group": "P3_221", "defect": "an interstitial Fe", "symbol": "Fe_i", "level": "(0/-1)", "series": ["Capture at the levels of Fe_i in α-quartz SiO₂", "Capture at the (0/-1) level of Fe_i in α-quartz SiO₂, alone and with a neighbouring defect", "Capture at the (0/-1) level of interstitials in α-quartz SiO₂", "Capture at the (0/-1) level of interstitial Fe, in several hosts"], "method": "Every value is calculated by DFT, and not measured, in our plane-wave PAW DFT code. Each is under its method's name: the screened hybrid HSE06; DD-r²SCAN, which is r²SCAN with a share of 1/ε∞ = 0.417 of unscreened exact exchange; the middle-range hybrid HISS; or plain r²SCAN, whose gap is too narrow. The cell has 144 sites, on r²SCAN's lattice, with one mean-value k-point and smooth cutoffs centred on 510 eV (HSE06 and HISS) and 540 eV (DD-r²SCAN and r²SCAN). Each charge's start came from a search of many sites, shapes and spins in r²SCAN and HSE06. HSE06 relaxed those starts. To find two states that a downhill path joins, one charge's structure is then given the other charge and relaxed. Each method relaxed both states at those spins, and followed each along the line through the minima, with closed shells kept unpolarised. Lower electronic states were searched for at both minima's structures, and not at the other points. The points take a looser SCF tolerance than the default, which moved a test's energy by under 0.2 meV. Where the carrier leaves its orbital on the defect, the difference of the two curves is extended as a straight line. Levels have Kumagai and Oba's correction (Phys. Rev. B 89, 195205), and count from that method's own band edges. The ions beyond the cell are added, as a second vibration that a point charge displaces, to the relaxation energies, Huang–Rhys factors, light, barriers and cross-sections. Cross-sections follow Alkauskas, Yan and Van de Walle (Phys. Rev. B 90, 075202), on each method's anharmonic curves. All take HSE06's electron–phonon coupling with the bands within 26 meV of the edge, uncorrected for the cell's charge, and a point charge's Sommerfeld factor at HSE06's harmonic mean mass. That analysis is by our own code. There is no spin–orbit coupling, dispersion term, vibrational entropy or narrowing of the gap by vibrations.", "lab_check": {"result": "This kind missed most of the marks that were set before it was compared with measurements. Only its levels passed. The figures are HSE06's, mostly for Si, Ge and GaN, and no gate oxide or silicon nitride was checked.", "levels": "Passed in HSE06 and DD-r²SCAN, and missed in the other two. 55 of 57 were found, and missed by 0.13 eV on average (10% of the gap), and by up to 0.67. DD-r²SCAN's missed by 0.13, HISS's by 0.18 and r²SCAN's by 0.28. Differences within a host missed by 0.14 eV, which is 90% of their mean size, though those over 0.2 eV had the right sign in 93% of pairs. The only three in oxides (Ga₂O₃ and ZnO) were all about 0.4 eV too shallow (34 to 71% of their depth). HSE06's gaps of GaN and AlN are 8% too narrow, and the other hybrids' 5 to 16% too wide. Oxides' gaps may be further off.", "relaxation_energies": "Missed. 20 were too large by 0.17 eV on average (53% of the measured mean), as an offset and not a factor, and the other hybrids' were larger still. In GaN about 0.07 eV of that comes from how the measured ones are defined. Changes within a host were good to 28%, and those over 0.1 eV had the right sign in 96% of pairs. Ten phonon energies were 37% too low, largely as they leave out the ions beyond the cell.", "light": "Missed. All 16 energies were too low, by 0.45 eV on average (17%; DD-r²SCAN's missed by 12% and HISS's by 11%) and by up to 1.3 in ZnO, though changes over 0.2 eV within a host all had the right sign. Ten widths in GaN were within 11% on average, but their order was unreliable.", "cross_sections": "Missed badly. 30 of 44 got a value. The 16 that release under three times their relaxation energy were off by a median factor of 10, and by up to 10⁵. The other 14 were off by a median factor of about 6,000, and by up to 10¹⁰ or more, nearly all too low, as were all 7 at attractive centres.", "barriers": "Missed. The cross-sections' own had a value for only 11, which missed by 0.02 eV on average, or as much as their size. Of the 16 classical barriers on the curves, 8 were under 0.1 eV, and the rest were 0.12 to 2.3 eV. So a high barrier or a small cross-section here doesn't show that the real capture is slow."}, "known_error": "A random sample, of 69 levels of 25 defects, was repeated in HSE06 in a cell about twice as large, at one k-point. In gaps over 2 eV the levels moved by 0.3% of the gap on average, the relaxation energies by 1.5% of their mean and the barriers by 5% of theirs. In narrower gaps those were 1.3%, 7% and 27%, the last mostly in a few cases. Cross-sections typically moved under twofold, but at worst by over 10⁵ (in Ge). By the later, fuller set of those repeats, about one in nine distances between the minima, and one in seven Huang–Rhys factors, moved by 10% or more. Searching 26 crossings in all coordinates changed their barriers by about 20% of their mean, and lowered 5 by over 0.1 eV. In a small cell, VASP's HSE06 repeated 172 sums of the two relaxation energies to 0.3% of their mean in the wider gaps, and to 0.5% in the narrower. In one more it ended in another electronic state, and was 55% higher. A barrier that rests on an extended curve is rough. Searching 47 defects again, with three times the random moves, found a state that was over 0.1 eV lower at 5 of their 154 stable charges (3%), all in oxides.", "definitions": "Q is the mass-weighted distance along the straight line from the higher charge's minimum (x = 0) to the lower's (x = 1). A charge's relaxation energy is its energy at the other's structure above its own minimum. Its phonon energy is from the cell's curvature along Q about that minimum, and its Huang–Rhys factor counts the phonons in its relaxation. A barrier on the curves is the least classical energy at which the two states meet, with the carrier at its band's edge. Tunnelling or a crossing off the line can make a real activation energy far lower, and a repulsive centre's field adds to it. Marcus's is (released − λ)²/4λ, for the mean relaxation energy λ, where the two are within twofold. A capture is inverted if it releases more than the final charge's relaxation energy. Light's energies are vertical ones, between the level and that band's edge. They're given where they lie in the gap and both charges keep the carrier on the defect, and don't show that it glows. A width is at half height, for a Gaussian. It takes one vibration along the line for all those in the cell, and so is narrower than they would give wherever soft and stiff ones both take part. A cross-section is for direct capture by many phonons alone, into one final structure, and is the coefficient over √(3kT/m), with the density-of-states mass. It leaves out capture through excited or hydrogen-like states, other vibrations, Auger capture and light, so a real one can be far larger. The carrier is taken to be in its band, though many oxides trap holes by themselves. A host's atom between the sites, with an empty site beside it, has sometimes just swung aside by about 1 Å, with its bonds whole. A small v is a vacancy.", "notes_with_values_in_HSE06_unless_they_name_another_method": ["Some of these results are doubtful; see the notes after them."], "band_gap_eV": {"HSE06": 7.82, "DD-r²SCAN": 10.58, "HISS": 8.97, "r²SCAN": 6.61}, "level_above_valence_band_eV": {"HSE06": 6.61, "DD-r²SCAN": 8.87, "HISS": 7.47, "r²SCAN": 5.49}, "distance_between_the_minima_u½Å": {"HSE06": 10.5, "DD-r²SCAN": 9.25, "HISS": 9.62, "r²SCAN": 10.94}, "longest_move_of_an_atom_Å": {"HSE06": 1.37, "DD-r²SCAN": 1.08, "HISS": 1.2, "r²SCAN": 1.48}, "part_of_each_relaxation_energy_from_ions_beyond_the_cell_eV": 0.33, "states": [{"charge": 0, "net_spin_μB": 4, "structure_in_HSE06": "One O lies between the sites, with 2 Si at 1.59 to 1.61 Å. One O lies between the sites, with 1 Si at 1.58 Å and 1 Fe at 1.82 Å. One Fe lies between the sites, with 2 O at 1.82 to 2.11 Å and 1 Si at 2.33 Å. A 2-fold site of O is empty, 1.16 Å from the O, 1.63 Å from the O and 2.68 Å from the Fe. A 2-fold site of O is empty, 3.48 Å from the O, 1.23 Å from the O and 1.45 Å from the Fe. The two empty sites are 2.62 Å apart.", "relaxation_energy_eV": {"HSE06": 1.49, "DD-r²SCAN": 1.43, "HISS": 1.4, "r²SCAN": 1.53}, "phonon_energy_meV": {"HSE06": 29, "DD-r²SCAN": 24, "HISS": 26, "r²SCAN": 31}, "Huang_Rhys_factor": {"HSE06": 43.0, "DD-r²SCAN": 48.0, "HISS": 44.0, "r²SCAN": 42.0}}, {"charge": -1, "net_spin_μB": 3, "structure_in_HSE06": "One O lies between the sites, with 2 Si at 1.62 to 1.63 Å. One O lies between the sites, with 2 Si at 1.62 to 1.65 Å. One Fe lies between the sites, with 2 O at 1.90 to 2.45 Å and 2 Si at 2.26 to 2.62 Å. A 2-fold site of O is empty, 1.09 Å from the O, 1.32 Å from the O and 5.09 Å from the Fe. A 2-fold site of O is empty, 5.93 Å from the O, 3.76 Å from the O and 1.19 Å from the Fe. The two empty sites are 4.97 Å apart. Of the host's other atoms, these have drawn apart: O–Si from 1.62 to 2.65 Å.", "relaxation_energy_eV": {"HSE06": 1.14, "DD-r²SCAN": 1.15, "HISS": 1.14, "r²SCAN": 1.08}, "phonon_energy_meV": {"HSE06": 31, "DD-r²SCAN": 26, "HISS": 28, "r²SCAN": 33}, "Huang_Rhys_factor": {"HSE06": 29.0, "DD-r²SCAN": 34.0, "HISS": 32.0, "r²SCAN": 26.0}}], "electron_capture": {"reaction": "Fe_i(0) + e⁻ → Fe_i(-1)", "centre": "neutral", "energy_released_eV": {"HSE06": 1.22, "DD-r²SCAN": 1.71, "HISS": 1.5, "r²SCAN": 1.12}, "barrier_rests_on_an_extended_curve_in": "HSE06, DD-r²SCAN, HISS and r²SCAN", "barrier_on_the_curves_eV": {"HSE06": 0.08, "DD-r²SCAN": 0.01, "HISS": 0.0, "r²SCAN": "0.1 to 0.2, by where the extension begins"}, "Marcus's_barrier_eV": {"HSE06": 0.0, "DD-r²SCAN": 0.03, "HISS": 0.01, "r²SCAN": 0.01}, "emitted_light_eV": {"HSE06": 0.07, "DD-r²SCAN": 0.56, "HISS": 0.36}, "absorbed_light_that_frees_the_carrier_eV": {"HSE06": 2.71, "DD-r²SCAN": 3.14, "HISS": 2.9, "r²SCAN": 2.65}, "direct_multiphonon_cross_section_at_300_K_cm²": {"HSE06": 3.1e-14, "HISS": 6.5e-14}, "its_range_among_the_hybrids_in_decades": 0.3, "in_HSE06": {"coupling_eV_per_u½Å": 0.022, "coupling_taken_at": "Fe_i(-1)", "Sommerfeld_factor_at_300_K": 1.0, "coefficient_at_300_K_cm³_per_s": 5.2e-07, "cross_section_cm²": {"150 K": 5.3e-14, "450 K": 2.5e-14}, "its_activation_energy_near_300_K_eV": -0.02}}, "hole_capture": {"reaction": "Fe_i(-1) + h⁺ → Fe_i(0)", "centre": "attractive", "energy_released_eV": {"HSE06": 6.61, "DD-r²SCAN": 8.87, "HISS": 7.47, "r²SCAN": 5.49}, "barrier_rests_on_an_extended_curve_in": "HSE06, DD-r²SCAN and r²SCAN", "barrier_on_the_curves_eV": {"HSE06": "over 2.5", "DD-r²SCAN": "over 2.5", "HISS": "over 2.5", "r²SCAN": "over 2.5"}, "Marcus's_barrier_eV": {"HSE06": "over 2.5", "DD-r²SCAN": "over 2.5", "HISS": "over 2.5", "r²SCAN": "over 2.5"}, "emitted_light_eV": {"HSE06": 5.11, "DD-r²SCAN": 7.44, "HISS": 6.07, "r²SCAN": 3.96}, "its_width_at_0_K_eV": {"HSE06": 0.51, "DD-r²SCAN": 0.52, "HISS": 0.51, "r²SCAN": 0.51}, "absorbed_light_that_frees_the_carrier_eV": {"HSE06": 7.75, "DD-r²SCAN": 10.02, "HISS": 8.62, "r²SCAN": 6.57}, "doubts_on_the_cross_section": "In HSE06 the capture releases over three times its relaxation energy, where one vibration gives far too little, and other routes usually take over. An attractive centre often captures much faster through its hydrogen-like states.", "direct_multiphonon_cross_section_at_300_K_cm²": {"HSE06": "under 1e-24", "HISS": "under 1e-24", "r²SCAN": "under 1e-24"}, "in_HSE06": {"coupling_eV_per_u½Å": 0.0099, "coupling_taken_at": "Fe_i(-1)", "Sommerfeld_factor_at_300_K": 63.0}}, "agreement_between_methods": {"the_level_lies": {"in the gap's upper half": "HSE06, DD-r²SCAN, HISS and r²SCAN"}, "the_lower_barrier_on_the_curves_is": {"the electron's": "HSE06, DD-r²SCAN and HISS"}, "the_electron's_capture_is": {"inverted": "HSE06, DD-r²SCAN, HISS and r²SCAN"}, "the_hole's_capture_is": {"inverted": "HSE06, DD-r²SCAN, HISS and r²SCAN"}, "range_of_λ_among_the_hybrids_as_percent_of_its_mean": 4}, "atoms_in_HSE06": {"orbital_that_takes_the_carrier": "By Löwdin's projections at x = 0.5 and one k-point, which can make like atoms differ, it has 84% on Fe1 (mostly d), and 1% on the half of the atoms that is furthest from the defect.", "bonds_and_near_distances_that_change_most_Å_from_0_to_-1": ["O4–Fe1 2.447 → 3.321", "Si1–Fe1 2.959 → 2.619", "O3–Fe1 2.115 → 2.445", "O2–Fe1 1.820 → 1.896", "Si3–Fe1 2.327 → 2.262", "Si4–O4 1.646 → 1.604"], "columns": "atom | place at x = 0, in Å from the defect's middle | move to x = 1, in Å | moments at x = 0 and 1, in μB | Bader charges likewise", "nearest_atoms": ["Fe1 | 1.11 0.63 1.19 | 0.25 -0.20 -0.61 | 3.61 2.88 | 1.01 0.49", "O1 | -1.88 -0.06 -0.98 | -0.17 -0.46 -0.34 | 0.00 0.00 | -1.69 -1.67", "O2 | 0.57 -0.24 -0.31 | -0.92 1.00 0.15 | 0.17 0.05 | -1.51 -1.59", "Si1 | -0.78 -1.05 -0.35 | -0.04 0.29 0.10 | 0.02 -0.01 | 3.33 3.29", "Si2 | -2.21 1.07 -2.06 | 0.01 -0.15 0.00 | 0.00 0.00 | 3.35 3.33", "Si3 | 2.22 -1.20 2.12 | 0.00 -0.05 -0.27 | 0.03 0.00 | 2.26 2.14", "O3 | 1.01 2.74 1.07 | 0.07 0.03 0.14 | 0.04 0.02 | -1.67 -1.68", "O4 | -0.79 1.61 2.38 | -0.15 0.13 0.20 | 0.03 0.00 | -1.68 -1.68", "O5 | -0.59 -2.38 -1.24 | 0.56 0.42 0.24 | 0.00 0.00 | -1.67 -1.70", "Si4 | -1.72 1.00 3.60 | -0.09 0.02 0.13 | 0.00 0.00 | 3.35 3.35"]}, "curves_in_HSE06": {"columns": "x | Q in u½Å | the cell's energy in eV above its own minimum, of Fe_i(0) | of Fe_i(-1). Brackets mark a point that the curve leaves out, as one charge's electrons are changing their state there or before it, and a dash one that wasn't obtained.", "points": ["-0.46 | -4.80 | 2.582 | (2.928)", "-0.33 | -3.49 | 1.390 | (1.861)", "-0.22 | -2.29 | 0.601 | (1.199)", "-0.11 | -1.20 | 0.164 | (0.873)", "0.00 | 0.00 | 0.000 | (0.813)", "0.10 | 1.05 | 0.112 | (0.986)", "0.20 | 2.10 | 0.399 | (1.295)", "0.30 | 3.15 | 0.754 | 1.555", "0.40 | 4.20 | 1.053 | 1.677", "0.50 | 5.25 | 1.203 | 1.605", "0.60 | 6.30 | 1.192 | 1.329", "0.70 | 7.35 | 1.085 | 0.916", "0.80 | 8.40 | 0.993 | 0.473", "0.90 | 9.45 | 0.980 | 0.129", "1.00 | 10.50 | 1.160 | 0.000", "1.11 | 11.62 | 1.630 | 0.155", "1.21 | 12.69 | 2.361 | 0.601", "1.32 | 13.84 | 3.438 | 1.396", "1.43 | 15.06 | (4.895) | 2.595"]}, "host_crystal": {"primitive_cell_Å": ["4.9192 0.0000 0.0000", "-2.4596 4.2602 0.0000", "0.0000 0.0000 5.4160"], "supercell_matrix": [[-2, 1, 0], [-2, -3, 0], [2, 1, 2]], "nearest_image_Å": 13, "means_over_directions_in_r²SCAN": {"optical_permittivity": 2.4, "static_permittivity": 4.5, "mean_longitudinal_optical_phonon_meV": 124}, "masses_of_one_band_and_valley_in_HSE06": {"electron": {"density_of_states": 0.49, "harmonic_mean": 0.49}, "hole": {"density_of_states": 4.2, "harmonic_mean": 3.0}}}, "notes_on_the_results": {"notes_with_values_in_HSE06_unless_they_name_another_method": ["In r²SCAN the search's lowest Fe_i(0) had a net spin of 2 μB, but that method's values here are at HSE06's spin.", "When the lowest Fe_i(0) was given an electron, it relaxed to a state 0.09 eV above the lowest Fe_i(-1).", "In HSE06, DD-r²SCAN, HISS and r²SCAN the carrier changes its orbital on the defect between the minima. The curves keep to one orbital, so barriers beyond that change are less sure.", "In HSE06, HISS and r²SCAN a curve has a hump between the minima, so the straight line is a poor path, and its barriers, phonon energies and cross-sections may be far off.", "In DD-r²SCAN an atom ended over 0.25 Å from its start, so the values are for another structure than HSE06's.", "In DD-r²SCAN an atom moves by over 0.6 Å, so one straight vibration describes the change only roughly.", "A level that involves a strongly relaxed state can depend on the cell. "]}, "run_times": ["HSE06 relaxation and search for lower electronic states in our DFT code, 4 runs (145 atoms): 31 to 55 s each on one H200.", "HSE06 in our DFT code: both charges' relaxations, the points of both curves, and the searches for lower electronic states (145 atoms): 270 s on one H200.", "HSE06 relaxation of the perfect supercell, and band edges in the primitive cell, in our DFT code (144 atoms): 15 s on one H200.", "HSE06 electron–phonon couplings with the band edges in our DFT code (145 atoms): 85 s on one H200.", "DD-r²SCAN in our DFT code: both charges' relaxations, the points of both curves, and the searches for lower electronic states (145 atoms): 491 s on one H200.", "DD-r²SCAN relaxation of the perfect supercell, and band edges in the primitive cell, in our DFT code (144 atoms): 14 s on one H200.", "HISS in our DFT code: both charges' relaxations, the points of both curves, and the searches for lower electronic states (145 atoms): 503 s on one H200.", "HISS relaxation of the perfect supercell, and band edges in the primitive cell, in our DFT code (144 atoms): 24 s on one H200.", "r²SCAN in our DFT code: both charges' relaxations, the points of both curves, and the searches for lower electronic states (145 atoms): 1,086 s on 32 vCPUs (AMD EPYC).", "r²SCAN relaxation of the perfect supercell, and band edges in the primitive cell, in our DFT code (144 atoms): 10 s on 32 vCPUs (AMD EPYC)."]}